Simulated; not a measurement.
{"formula": "MnPd3Cu3", "space_group": "P6_3/m", "property": "electric field gradients and quadrupole couplings", "method": {"name": "r²SCAN", "program": "our DFT code", "known_error": "In our tests on 74 crystals, none a known magnet or with a U, 83 quadrupole couplings lay typically 10% from the measured ones, but small ones can be far off, and in four salts with nearly degenerate d orbitals Fe's Mössbauer splittings were mostly 1.6 to 3 times too large."}, "notes": ["The gradients are for atoms at rest. Vzz is the tensor's principal value of largest size. A coupling is the size of eQVzz/h, for the isotope's tabulated quadrupole moment Q (Stone, IAEA, INDC(NDS)-0833, 2021).", "The gradient at Pd is what is left of large parts that cancel. In our repeats of gradients over 0.3 × 10²¹ V/m² that passed our other checks, our DFT code's and VASP's sizes differed by over a quarter at 3 of 36 sites of Pd and 12 of 55 of Pt.", "The gradients are those of the magnetic state, whose order, uneven filling of the orbitals or slight distortion can give a site a gradient or an asymmetry that the structure's symmetry forbids. Where it makes a site's atoms differ, the largest is given. An NQR line leaves out the hyperfine field of that order, which would split it.", "The remaining notes are on the crystal's structure and ground state.", "r²SCAN can give a metal moments that are too large, or that the real one lacks, and can choose the wrong order."], "caution": "Some of these results are doubtful; see the notes after them.", "structure": {"cell": {"a": 7.017, "c": 4.437}, "sites": [["Mn", "2c", "1/3", "2/3", 0.25], ["Pd", "6h", 0.0479, 0.2531, 0.25], ["Cu", "6h", 0.4789, 0.3769, 0.25]], "relaxed_in": "r²SCAN", "starting_structure": "a calculated one from the Alexandria database"}, "values": {"sites": {"Mn": {"Vzz_1e21_V_per_m2": 1.93, "asymmetry": 0.0, "isotope": "55Mn", "quadrupole_coupling_size_MHz": 15.4, "highest_NQR_line_MHz": 4.61}, "Pd": {"Vzz_1e21_V_per_m2": 3.74, "asymmetry": 0.35, "isotope": "105Pd", "quadrupole_coupling_size_MHz": 59.7, "highest_NQR_line_MHz": 17.5}, "Cu": {"Vzz_1e21_V_per_m2": -1.89, "asymmetry": 0.65, "Vzz_axis": "at right angles to c (towards a neighbouring Pd)", "isotope": "63Cu", "quadrupole_coupling_size_MHz": 10.0, "highest_NQR_line_MHz": 5.36}}}, "ground_state": {"method": "r²SCAN", "program": "our DFT code", "energy_above_hull_meV_per_atom": 88, "magnetic_order": "ferromagnetic"}, "notes_on_the_results": {"notes": ["By Löwdin's projections, Cu's d orbitals hold 9.78 electrons, and dxy + dx²−y² − (dxz + dyz)/2 − dz² is 0.00, with z along the axis of Vzz. These counts move charge from anions to cations, so they compare only between sites with like neighbours, and to about 0.03 electron. A positive imbalance makes Vzz more positive, but uneven p orbitals, which aren't counted, often outweigh it.", "At Mn and Pd, a coarser mesh of k-points may change the gradient by up to a quarter, or by 0.04 × 10²¹ V/m² where it is small."]}, "run_times": {"this_property": ["Our DFT code, r²SCAN single point with electric field gradients, 2 runs (14 atoms, spin-polarised): 49 s (539 k-points) and 92 s (1,134 k-points) on 16 vCPUs (Intel Xeon).", "Our DFT code, r²SCAN single point (14 atoms, 528 k-points, spin-polarised): 69 s on 16 vCPUs (Intel Xeon).", "Together these used 56 vCPU-minutes."]}}